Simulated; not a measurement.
{"formula": "K2PtCl4F2", "space_group": "I4/mmm", "property": "spin–orbit splittings at the band edges", "method": {"name": "r²SCAN with spin–orbit coupling", "program": "dft", "known_error": "In our tests on 11 semiconductors with no atom heavier than tellurium, r²SCAN's split-off energies were typically 5% under the measured ones (in Carrier and Wei, arXiv:cond-mat/0403409), while its gaps are usually too narrow, and its spin splittings have had only one test against measurement (Sakano et al., arXiv:1205.3005)."}, "notes": ["The bands, and so the gap, were made self-consistent with spin–orbit coupling, with no atom moved.", "The crystal has an inversion, which with time reversal keeps every level twofold, so no band's spins are split.", "Coordinates of k are in the reciprocal axes of the conventional cell.", "The remaining notes are on the crystal's structure and ground state.", "In our tests on compounds of Rh, Ir, Pd, Pt or Au with oxygen or a halogen, the gap in r²SCAN was typically 30 to 50% narrower than HSE06's, which may itself be too wide.", "With spin–orbit coupling a gap in r²SCAN is usually too narrow, so it needn't be nearer the real one than the gap without."], "caution": "Some of these results are doubtful; see the notes after them.", "values": {"r²SCAN_gap_without_the_coupling_eV": 2.12, "r²SCAN_gap_with_the_coupling_eV": 1.98, "valence_top_at": "zone-boundary point k = (0.5, 0.5, 0)", "conduction_bottom_at": "zone-boundary point k = (0.5, 0.5, 0)", "valence_spin_splitting_meV": 0, "valence_spin_splitting_coefficient_α_eV_Å": 0, "conduction_spin_splitting_meV": 0, "conduction_spin_splitting_coefficient_α_eV_Å": 0}, "structure": {"cell": {"a": 6.786, "c": 9.093}, "sites": [["K", "4d", 0, 0.5, 0.25], ["Pt", "2a", 0, 0, 0], ["Cl", "8h", 0.2416, 0.2416, 0], ["F", "4e", 0, 0, 0.2156]], "relaxed_in": "r²SCAN", "starting_structure": "a calculated one from the Alexandria database"}, "ground_state": {"method": "r²SCAN", "program": "dft", "energy_above_hull_meV_per_atom": 35, "magnetic_order": "none"}, "notes_on_the_results": {"notes": ["Without the coupling, the valence edge at the zone-boundary point k = (0.5, 0.5, 0) has three levels within 449 meV. With it, the second pair of levels there lies 474 meV lower than the first, and the third 789 meV lower. The closest fit to one threefold level has a split-off energy of 552 meV, with the reverse of the coupling's sign in p orbitals. That doesn't count as a value, since levels so far apart may be unrelated, and fit by chance.", "Without the coupling, the conduction edge isn't a threefold level that lies clear of the other bands, so it gets no split-off energy."]}, "run_times": {"this_property": ["r²SCAN+SOC single point with band energies (9 atoms, 75 k-points, with a search for the band edges over many further k-points): 11 s on 16 vCPUs (Intel Xeon)."]}}